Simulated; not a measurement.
{"material": "amorphous In₅₉Zn₂₇Ga₁₄ oxide", "nominal_atomic_percent": {"Ga": 5.92, "In": 24.95, "O": 57.72, "Zn": 11.42}, "how_its_cells_were_made": "The learned potential PET-MAD-S 1.6 cooled 6 melts of about 100 atoms (starting temperature 2900 to 3500 K) at 64 to 210 K/ps, with its pressure corrected to DFT's, to 45% of their starting temperature, and then to 300 K in a few ps. VASP, in r²SCAN+rVV10 without spin, then relaxed each glass's atoms and volume at 0 K. Springs kept the hot anions from pairing. So fast a quench leaves more disorder than a real glass has, and the composition may really crystallise or unmix.", "cell": "Number 6 of 6. One cell's values scatter about the glass's.", "atoms_in_the_cell": {"Ga": 6, "In": 24, "O": 56, "Zn": 11}, "structure": {"method": "A learned potential's quench, last relaxed in r²SCAN+rVV10 by our DFT code.", "cubic_cell_side_angstrom": 10.798, "positions_angstrom": {"Ga": [[0.37, 9.4, 1.27], [7.41, 1.14, 1.73], [4.0, 5.63, 9.59], [4.48, 9.95, 4.8], [1.34, 8.96, 5.42], [10.43, 3.99, 9.2]], "In": [[8.66, 9.48, 9.73], [7.64, 9.16, 3.21], [0.68, 9.19, 8.49], [2.9, 8.07, 10.79], [8.48, 3.88, 0.86], [7.67, 5.24, 3.94], [1.94, 5.9, 7.39], [9.84, 3.8, 5.94], [10.77, 1.44, 0.25], [9.67, 6.96, 6.93], [5.75, 3.21, 9.73], [1.65, 3.84, 4.3], [4.86, 2.96, 1.94], [10.3, 6.53, 3.15], [7.04, 1.54, 4.92], [5.86, 0.31, 7.71], [7.38, 6.26, 9.57], [8.6, 1.52, 8.39], [6.68, 7.89, 6.21], [2.96, 0.0, 1.81], [4.43, 5.12, 4.51], [5.74, 6.36, 1.74], [1.1, 1.13, 7.26], [6.56, 4.53, 6.9]], "O": [[5.13, 0.68, 5.77], [10.3, 2.59, 7.57], [8.64, 0.09, 4.01], [10.21, 7.81, 1.48], [3.2, 8.79, 5.5], [0.77, 3.59, 10.76], [7.75, 6.32, 7.52], [10.76, 5.13, 7.65], [7.47, 7.14, 2.84], [0.79, 0.41, 2.01], [5.91, 4.57, 2.95], [6.2, 6.03, 5.38], [6.84, 5.12, 0.39], [1.58, 6.39, 10.58], [4.08, 9.92, 10.73], [9.92, 10.6, 8.2], [9.07, 1.98, 1.83], [9.32, 2.62, 10.02], [6.04, 9.08, 4.55], [0.76, 7.97, 4.03], [3.21, 7.14, 8.54], [9.58, 5.75, 5.1], [6.62, 2.45, 0.64], [3.44, 1.75, 0.9], [2.45, 10.22, 7.88], [2.31, 2.38, 6.12], [9.75, 10.39, 0.39], [4.14, 4.11, 0.08], [4.16, 6.67, 3.12], [9.17, 4.87, 2.53], [8.65, 8.46, 5.83], [4.94, 3.57, 5.96], [7.77, 0.65, 6.63], [3.49, 3.32, 3.54], [9.84, 7.87, 8.97], [1.33, 5.41, 2.86], [0.88, 7.79, 6.88], [6.97, 10.18, 1.52], [7.16, 8.17, 10.28], [1.31, 9.37, 10.4], [1.51, 1.44, 9.43], [10.76, 2.71, 4.43], [5.54, 9.04, 7.52], [7.17, 3.04, 8.22], [2.24, 8.82, 1.91], [6.21, 1.65, 3.09], [4.59, 6.89, 0.09], [9.35, 5.28, 10.12], [7.13, 0.15, 9.38], [3.53, 0.25, 3.74], [4.52, 1.73, 8.65], [2.85, 4.39, 8.59], [2.5, 5.37, 5.48], [0.43, 10.52, 5.75], [7.83, 3.52, 5.35], [5.59, 5.18, 8.71]], "Zn": [[10.19, 1.19, 3.32], [3.19, 0.37, 9.52], [5.95, 9.61, 10.71], [2.43, 7.33, 3.24], [3.66, 3.1, 7.36], [3.66, 8.68, 7.45], [10.47, 6.84, 10.56], [1.42, 5.01, 1.05], [3.81, 1.88, 4.88], [2.61, 2.97, 10.25], [9.27, 10.28, 5.95]]}}, "density": {"method": "The volume that VASP's r²SCAN+rVV10 gave after the learned potential's quench.", "known_error": "It was 4% from the measured density (root mean square) in 45 oxide glasses and dense films.", "g_per_cm3": 6.32}, "thermal_conductivity": {"method": "Calculated by the harmonic theory of Allen and Feldman, in r²SCAN+rVV10 without spin, by our plane-wave PAW DFT code. That relaxed the cell's atoms again at its volume, to 0.003 eV/Å, and found its force constants by perturbation theory, at 500 eV and Γ. They were interpolated to 4×4×4 wavevectors, with the long-ranged forces of the Born charges. A mode's diffusivity sums its couplings to the others by the heat flux, and we gave that sum's delta function a Gaussian's standard deviation of 1 meV, which is four spacings of the lower half of the modes. The modes have Bose–Einstein statistics, and the structure is frozen at every temperature. Anharmonicity, the long free paths of sound waves, any electrons' heat and a film's interfaces are left out.", "known_error": "It usually reads low, and it failed its check on films. For about 55 bulk oxide glasses at room temperature, it gave a median 0.8 of the measured value, and 0.65 to 1.1 for eight in ten. About a quarter of those were measured as diffusivities, which we multiplied by our own heat capacities. For 19 oxide and nitride films the median was 0.8 too, but that range was 0.5 to 1.6, and it predicted the changes between one laboratory's films no better than assuming none. In–Zn and In–Ga–Zn oxides read 0.45 to 0.75, and no oxide of Hf or Zr could be checked. Other temperatures are nearly unchecked, and the cold values can be much lower still, as Si₃N₄'s was at 100 K.", "cautions": ["Some of these results are doubtful; see the notes after them."], "at_300_k_w_per_m_k": 0.771, "along_x_y_and_z_at_300_k_w_per_m_k": [0.765, 0.813, 0.736], "by_temperature_w_per_m_k": {"100 K": 0.45, "150 K": 0.582, "200 K": 0.671, "250 K": 0.731, "300 K": 0.771, "400 K": 0.82, "500 K": 0.846, "600 K": 0.861}, "notes_on_the_results": {"cautions": ["In this cell, the Bragg reflections are near or over our limit for a glass, so there may be some crystalline order."]}}, "dielectric_response": {"method": "Perturbation theory in r²SCAN+rVV10 by our DFT code, on a shifted 2×2×2 mesh, with the ions' part from the harmonic modes at Γ. One soft mode can dominate that part in a cell.", "known_error": "These weren't themselves checked against measurements. In 356 oxide cells both constants were a median 2% above those of a method in VASP, whose static constant erred by about 25% against measured oxides. That one was 1.6 to 1.8 times too high for five of nine films with much La or Zr, and only 0.4 to 0.6 of the four highest measured constants, those of Nb₂O₅, SrTa₂O₆, LaLuO₃ and a bismuth borate.", "electronic_dielectric_constant": 4.37, "static_dielectric_constant": 14.7, "mean_born_charges_e": {"Ga": 2.95, "In": 3.21, "O": -2.11, "Zn": 2.15}}, "notes_on_the_results": {"remarks": ["1 of the 6 melts showed Bragg peaks at first, and ended amorphous only when cooled again, faster."]}, "run_times": ["r²SCAN+rVV10 relaxation, perturbation theory with a field and Allen–Feldman sums in our DFT code (97 atoms): 685 s on 16 vCPUs (AMD EPYC)."]}